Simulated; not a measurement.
{"formula": "NaSn2F5", "space_group": "P4_2/nbc", "property": "effective masses", "method": {"name": "r²SCAN without spin–orbit coupling or phonons, as the bare bands' conductivity masses, averaged over each edge's carriers at 300 K", "program": "The DFT code and BoltzTraP2 26.3.1", "known_error": "In our tests against HSE06 with spin–orbit coupling, r²SCAN's mean masses were 8% off for the electrons of 12 semiconductors and 13% off for the holes of nine, which were mostly too light."}, "notes": ["A carrier's mass is the harmonic mean over directions.", "The distance to the next band is the least at one k-point, among the states within 0.1 eV of the edge.", "The remaining notes are on the crystal's structure and ground state.", "The gap of a halide in r²SCAN is typically 25 to 35% too narrow, by our tests."], "values": {"electron_mass_mₑ": 0.96, "electron_masses_by_direction_mₑ": {"in the ab plane": 1.8, "along c": 0.5}, "electron_density_of_states_mass_mₑ": 1.1, "effective_density_of_conduction_states_at_300_K_per_cm3": 3e+19, "conduction_bottom_at": "Γ", "distance_to_the_next_conduction_band_eV": 0.36, "hole_mass_mₑ": 1.9, "hole_masses_by_direction_mₑ": {"in the ab plane": 1.9, "along c": 1.8}, "hole_density_of_states_mass_mₑ": 5.7, "effective_density_of_valence_states_at_300_K_per_cm3": 3.4e+20, "valence_top_at": "Γ", "distance_to_the_next_valence_band_eV": 0.0}, "structure": {"origin_choice": 2, "cell": {"a": 9.021, "c": 13.536}, "sites": [["Na", "4a", 0.25, 0.25, 0], ["Na", "4c", 0.25, 0.25, 0.25], ["Sn", "16k", 0.0698, 0.5855, 0.1181], ["F", "8j", 0.5589, 0.5589, 0.25], ["F", "16k", 0.0376, 0.1179, 0.9507], ["F", "16k", 0.0988, 0.1569, 0.3636]], "relaxed_in": "r²SCAN", "starting_structure": "a measured one from the Crystallography Open Database"}, "ground_state": {"method": "r²SCAN", "program": "dft", "energy_above_hull_meV_per_atom": 0, "magnetic_order": "none"}, "notes_on_the_results": {"notes": ["Two bands meet at the valence top, to within 5 meV."]}, "run_times": {"this_property": ["r²SCAN single point with band energies, 6 runs (64 atoms, 8 k-points): from 36 s (bands at 12 k-points) to 7.6 min (bands at 320 k-points) on 16 vCPUs, summing to 23 min.", "r²SCAN single point with band energies (64 atoms, 8 k-points, bands at 1 k-point): 15 s on 4 vCPUs (Intel Xeon).", "BoltzTraP2, band interpolation and Boltzmann transport (64 atoms, 12 bands, 569 irreducible k-points): 16 s on 4 vCPUs (AMD EPYC).", "Together these used 6.1 vCPU-hours."]}}